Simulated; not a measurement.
{"formula": "Ni2Se3", "space_group": "P-31c", "property": "magnetic ground state among collinear orders", "method": {"name": "r²SCAN", "program": "dft", "known_error": "On metals of V to Ni other than oxides and halides in our tests, it told rightly whether a magnet has a net moment or is an antiferromagnet in 82 of 96, made strong magnets' net moments 14% too large on average, and gave moments to 13 of 22 that have no magnetic order. Its competing phases and elements may have used any of our builds. Put on one zero, their energies agreed within 0.13 meV per atom in nine of ten, but about one magnetic run in fifty ended in another state."}, "notes": ["The moments are spins alone, and a site's is that within a sphere whose radius is about 0.4 of its atom's shortest bond.", "A label such as Ni1 counts that element's sites, in the structure's order.", "The polarisation is averaged over about 0.1 eV.", "Moments that are too large can reverse the polarisation's sign, as they do in iron.", "In our tests r²SCAN made most magnetic metals' net moments too large, a few by over half. A weak moment can be several times too large, and even a large one may not be real.", "Without a U, r²SCAN can turn an insulating sulfide or selenide with moments into a metal, as r²SCAN did GaV₄S₈ in our tests, though most such metals had no gap in HSE06 either."], "caution": "Some of these results are doubtful; see the notes after them.", "structure": {"cell": {"a": 6.214, "c": 10.523}, "sites": [["Ni", "2b", 0, 0, 0], ["Ni", "2c", "1/3", "2/3", 0.25], ["Ni", "4f", "1/3", "2/3", 0.5076], ["Se", "12i", 0.0051, 0.3357, 0.1194]], "relaxed_in": "r²SCAN", "starting_structure": "a calculated one from the Open Quantum Materials Database"}, "values": {"magnetic_order": "ferrimagnetic", "kind_of_order_is_decided_in_this_method": true, "net_moment_μB_per_formula_unit": 0.3, "magnetisation_T": 0.04, "site_moments_μB": {"Ni1": 0.63, "Ni2": -0.68, "Ni3": 0.41}, "spin_polarisation_at_fermi_level_percent": 59, "list_of_orders": [{"order": "the ground state's order (spins opposed in all of the Ni2–Ni3 pairs at 2.71 Å, none of the Ni1–Ni3 pairs at 3.59 Å, all of the Ni1–Ni2 pairs at 4.45 Å and none of the Ni1–Ni1 pairs at 5.26 Å)", "energy_meV_per_magnetic_atom": 0}, {"order": "spins opposed in all of the Ni1–Ni3 pairs at 3.59 Å and none of the Ni1–Ni1 pairs at 5.26 Å (0.2 μB on only 3/4 of the Ni)", "energy_meV_per_magnetic_atom": 16.2}, {"order": "spins opposed in 2/3 of the Ni1–Ni2 pairs at 4.45 Å and none of the Ni1–Ni1 pairs at 5.26 Å (0.3 μB on only half of the Ni)", "energy_meV_per_magnetic_atom": 16.6}]}, "ground_state": {"method": "r²SCAN", "program": "dft", "energy_above_hull_meV_per_atom": 34}, "notes_on_the_results": {"notes": ["By their coarse meshes of k-points, the list's energies can be several meV off.", "Spins are opposed in all of the Ni2–Ni3 pairs at 2.71 Å and in none of the Ni1–Ni3 pairs at 3.59 Å.", "This is the lowest state found from 49 collinear starts. The list's distances and energies, per Ni, are from rougher runs with fewer k-points, on the structure relaxed from parallel spins. Some spins of a parallel start turned over by themselves, so there is no relaxed parallel state to compare with. The list leaves out further states, from +16.6 up."]}}